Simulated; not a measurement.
{"formula": "BaNpMoO6", "space_group": "C2", "property": "magnetic ground state among collinear orders", "method": {"name": "r²SCAN+U (U = 1 eV on Np and 2.7 eV on Mo)", "program": "dft", "known_error": "Our tests don't give its error for the magnetic order of a compound of Np or Pu, and it can choose the wrong order, or give one to a crystal that really has none."}, "notes": ["The moments are spins alone, and a site's is that within a sphere whose radius is about 0.4 of its atom's shortest bond. That holds only a third to three quarters of a 4d or 5d ion's spin.", "A label such as O1 counts that element's sites, in the structure's order.", "The values with spin–orbit coupling rest on a further run, with no atom moved and the spins started along c. All the others leave it out. A small change in an actinide's spin doesn't show that the coupling matters little.", "The moments on neptunium are the spins alone, without the orbital moment, which opposes the spin and is usually as large or larger. The real moments on neptunium, and their order, may be quite different, or they may vanish.", "The gap in r²SCAN+U may be too narrow, but a U on Mo or W can also open a gap in a crystal that is really a metal."], "caution": "Some of these results are doubtful; see the notes after them.", "values": {"magnetic_order": "ferromagnetic", "kind_of_order_is_decided_in_this_method": false, "net_moment_μB_per_formula_unit": 3.0, "magnetisation_T": 0.23, "site_moments_μB": {"Np": 1.31, "Mo": 0.95, "O1": -0.05, "O2": -0.06, "O3": -0.05}, "with_spin_orbit": {"sizes_of_spin_moments_μB": {"Np": 1.19, "Mo": 0.95}, "net_spin_moment_μB_per_formula_unit": 2.92}, "without_it_on_the_same_k_points": {"sizes_of_spin_moments_μB": {"Np": 1.31, "Mo": 0.95}, "net_spin_moment_μB_per_formula_unit": 3.0}, "list_of_orders": [{"order": "parallel spins", "energy_meV_per_magnetic_atom": 0}, {"order": "spins opposed in none of the Mo–Np pairs at 3.17 Å, none at 3.23 Å and all of the Np–Np pairs at 5.71 Å", "energy_meV_per_magnetic_atom": 0.1}, {"order": "spins opposed in none of the Mo–Np pairs at 3.17 Å, all at 3.23 Å and all of the Np–Np pairs at 5.71 Å", "energy_meV_per_magnetic_atom": 5.2}, {"order": "spins opposed in all of the Mo–Np pairs at 3.17 Å, none at 3.23 Å and none of the Np–Np pairs at 5.71 Å (0.9 μB on Np)", "energy_meV_per_magnetic_atom": 75}, {"order": "Mo opposed to Np (spins opposed in all of the Mo–Np pairs at 3.17 Å, all at 3.23 Å and none of the Np–Np pairs at 5.71 Å) (0.8 μB on Np)", "energy_meV_per_magnetic_atom": 83}]}, "structure": {"cell": {"a": 5.629, "b": 9.367, "c": 5.706, "beta": 91.62}, "sites": [["Ba", "2a", 0, 0, 0], ["Np", "2b", 0, 0.3319, 0.5], ["Mo", "2b", 0, 0.6768, 0.5], ["O", "4c", 0.1296, 0.5008, 0.6889], ["O", "4c", 0.1813, 0.8052, 0.7022], ["O", "4c", 0.1899, 0.1851, 0.692]], "relaxed_in": "r²SCAN+U (U = 1 eV on Np and 2.7 eV on Mo)", "starting_structure": "a calculated one from the Alexandria database"}, "ground_state": {"method": "r²SCAN+U", "program": "dft", "energy_above_hull_meV_per_atom": 227}, "notes_on_the_results": {"notes": ["By their coarse meshes of k-points, the list's energies can be several meV off.", "The magnetic order is undecided, since the lowest states are too close to rank with confidence. One of them has opposed spins and no net moment, and the values are for another.", "This is the lowest state found from 14 collinear starts. The list's distances and energies, per Np or Mo atom, are from rougher runs with fewer k-points, on the structure relaxed from parallel spins. With the full k-points, and relaxed only where that promised a gain, the best other state lies 0.1 meV per Np or Mo atom higher. The list leaves out further states, from +5.4 up.", "The electrons with a U may settle in several states, and this is the lowest that a search found in this cell."]}}